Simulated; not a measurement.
{"formula": "Mg3Pd", "space_group": "Pnma", "property": "orbital make-up of the electronic states", "method": {"name": "r²SCAN, with Löwdin's projections of the states", "program": "our DFT code", "known_error": "In our tests on 61 crystals, our DFT code and VASP agreed within 0.05 eV on a centre and 1 point on a share nine times in ten, but another choice of orbitals often changes a share by 10 to 60% of itself, and typically moves a centre by 0.1 eV, or by 0.3 for an early metal's d and 0.7 for a metal's p."}, "notes": ["Our DFT code projects the states on free atoms' orbitals, made orthogonal by Löwdin's method, and our own script averages over energy, so counts and shares are approximate.", "A shell's centre is the mean energy of the middle 80% of its filled states, over all its element's atoms, and its marks are the means around their 10% and 90% points. Its count includes its share of the bonds, so a formally empty shell has one too.", "Energies are from the Fermi level, and states are counted down to −12 eV. A shell may have gaps between its marks, so its centre is a mean and needn't be a level. Weight in a distant band can pull a mark far out, and the centre too.", "Densities of states are of both spins, and are converged to about 5%, except beside narrow peaks and in dips. Those at the Fermi level are averaged over about 0.1 eV, so beside a steep edge they take in its tail."], "caution": "Some of these results are doubtful; see the notes after them.", "structure": {"cell": {"a": 7.29, "b": 8.157, "c": 5.341}, "sites": [["Mg", "4c", 0.0292, 0.25, 0.1048], ["Mg", "8d", 0.1707, 0.0569, 0.6219], ["Pd", "4c", 0.3736, 0.25, 0.9149]], "relaxed_in": "r²SCAN", "starting_structure": "a guess, made by putting other elements into another crystal's structure, and relaxing or resizing it with learned potentials"}, "values": {"filled_shells": {"Pd 4d": {"electrons_per_atom": 9.7, "centre_eV": -3.37, "lower_mark_eV": -4.0, "upper_mark_eV": -2.7}}, "states_at_the_fermi_level_per_eV_per_atom": 0.4, "mean_states_per_eV_per_atom_in_ranges_from_the_fermi_level": {"−1.5 to 0 eV": 0.35, "−0.3 to 0 eV": 0.42, "0 to 0.3 eV": 0.36, "0 to 1.5 eV": 0.33}, "shares_at_the_fermi_level_percent": {"Pd 4d": 6, "the rest": 94}, "states_at_the_fermi_level_per_eV_per_atom_of_its_element": {"Pd 4d": 0.094}}, "ground_state": {"method": "r²SCAN", "program": "our DFT code", "energy_above_hull_meV_per_atom": 16, "magnetic_order": "none"}, "notes_on_the_results": {"notes": ["Within 1.5 eV of the Fermi level the density of states, per eV and atom and averaged over about 0.1 eV, is highest (0.44) at −0.20 eV. Within 1.5 eV of the Fermi level it is lowest (0.28) at +0.95 eV.", "The rest of the states lies in shells that aren't named, such as most elements' outer s, or in no orbital, as between the atoms. At the Fermi level it is so large that the named shells are a poor description. Most metals' empty p shells aren't projected on, so their neighbours' counts and shares take in part of that weight.", "The remaining notes are on the crystal's structure and ground state.", "Another structure of this formula, a measured one (COD 8102899) in space group P6_3cm, lies 13 meV per atom below the crystal."]}, "run_times": {"this_property": ["Our DFT code, r²SCAN single point with density of states (16 atoms, 175 k-points, 864-point k-mesh for the density of states): 41 s on 16 vCPUs (Intel Xeon)."]}}